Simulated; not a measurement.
{"formula": "IrSi3", "space_group": "P6_3mc", "property": "relaxed structure and ground state", "method": {"name": "PBE0", "program": "dft", "in_general": "The crystal is relaxed with density functional theory in a plane-wave PAW code, using PBE0, a hybrid functional with a quarter of exact exchange, with spin. DFT starts from a learned potential's guess (PET-MAD or PET-OMat) where that lies near the starting structure, and from the starting structure too where the guess goes far. A few collinear magnetic orders are tried wherever a moment survives, and the relaxation keeps the starting symmetry unless such an order lowers it. All this is at 0 K, for perfectly ordered crystals, without zero-point energy, spin–orbit coupling, a Hubbard U or long-range dispersion forces. Here r²SCAN relaxes each crystal first and searches its magnetic orders. PBE0 then relaxes it again on a coarser k-mesh, and its energy is corrected to the usual mesh by the change that r²SCAN shows between the two. In HSE06, where we tested it, that leaves an error of about 2 meV per atom in an insulator, and up to 20 in a metal. Where both functionals give a crystal no moments and a gap of over 0.15 eV, and r²SCAN shows that the coarser mesh displaces its structure, that is corrected in the same way."}, "notes": ["PBE0 began from r²SCAN's result, and ran on a coarser k-mesh. Its energy is corrected to the usual mesh by the change that r²SCAN shows between the two, which in a metal leaves it uncertain by 5 to 20 meV per atom."], "values": {"volume_Å3_per_atom": 15.2, "density_g_per_cm3": 7.55, "formation_energy_eV_per_atom": 0.074, "band_gap_eV": 0.0, "magnetic_order": "none"}, "structure": {"cell": {"a": 4.716, "c": 6.314}, "sites": [["Ir", "2b", "1/3", "2/3", 0], ["Si", "6c", 0.1678, 0.8322, 0.3309]], "relaxed_in": "PBE0", "starting_structure": "a calculated one from the Materials Project", "before_relaxation": {"space_group": "P6_3mc", "cell": {"a": 4.778, "c": 6.423}, "sites": [["Ir", "2b", "1/3", "2/3", 0], ["Si", "6c", 0.1673, 0.8327, 0.3268]]}}, "notes_on_the_results": {"notes": ["Relaxed IrSi₃: space group P6_3mc, 8 atoms in the primitive cell, 15.20 Å³ per atom, 7.55 g/cm³", "Neighbours: Ir has 9 Si (3 at 2.49 and 6 at 2.59 Å). Si has 4 Si (2 at 2.34 and 2 at 2.37 Å) and 3 Ir (1 at 2.49 and 2 at 2.59 Å).", "Formation energy: 0.074 eV per atom, from fcc Ir (space group Fm-3m) and Si (space group Fd-3m).", "Magnetism: no moments. No lower state with moments came from a search in r²SCAN, or from a start with high spins in PBE0.", "r²SCAN had relaxed the crystal to 15.47 Å³ per atom.", "Band gap (PBE0): none, so it is a metal."]}, "run_times": {"this_calculation": ["The learned potential PET-MAD, first guess at the structure, which DFT may not use (8 atoms): 11 s on 4 vCPUs (Intel Xeon).", "r²SCAN single point, 12 runs (8 atoms): from 5 s (384 k-points, light settings) to 21 s (968 k-points, spin-polarised) on 4 vCPUs (AMD EPYC), summing to 1.9 min.", "r²SCAN single point, 4 runs (16 atoms, 192 k-points, spin-polarised, light settings): 12 to 15 s each on 16 vCPUs, summing to 52 s.", "r²SCAN relaxation (8 atoms, 384 k-points, 5 steps): 10 s on 4 vCPUs (AMD EPYC).", "r²SCAN relaxation (8 atoms, 968 k-points, 5 steps): 7 s on 16 vCPUs (AMD EPYC).", "PBE0 single point, 3 runs (8 atoms, 108 k-points): from 66 s to 3.5 min (spin-polarised) on 16 vCPUs (Intel Xeon), summing to 7.8 min.", "PBE0 relaxation, 2 runs (8 atoms, 108 k-points, 6 steps): 86 s and 4.2 min (spin-polarised) on 16 vCPUs (AMD EPYC).", "Together these used 4.0 vCPU-hours."]}}